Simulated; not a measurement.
{"property": "hyperfine couplings of a paramagnetic defect, as ESR and ENDOR would see them", "host": "wurtzite ZnO", "formula": "ZnO", "defect": "Pd on a site of Zn", "symbol": "Pd_Zn", "charge": -1, "spin_S": "1/2", "method": "Every coupling is calculated by DFT, and not measured, in the plane-wave PAW program VASP 6.6.1 (a patched build), with the tensors as in Szász, Hornos, Marsman and Gali (Phys. Rev. B 88, 075202). Each is under its method's name: the screened hybrid HSE06; DD-PBE0, an unscreened hybrid with a share of 1/ε∞ = 0.229 of exact exchange (with ε∞ from r²SCAN in our DFT code); the meta-GGA r²SCAN; or the GGA PBEsol. With less exact exchange a trapped carrier tends to spread further. The cell has 140 sites, on r²SCAN's lattice from our DFT code, with one mean-value k-point, a cutoff of 400 eV and the PAW files O, Pd_sv_GW and Zn_GW. The starting structure and the spin came from an earlier search over sites, shapes and spins, in r²SCAN and HSE06 in our DFT code. HSE06 relaxed it at that spin, aiming at forces under 0.05 eV/Å. Each method was then made self-consistent at that one structure and spin, from HSE06's orbitals. To show the one k-point's error, which is probably smaller in the hybrids, PBEsol was also run on a 2×2×2 Monkhorst–Pack mesh. The contact term includes VASP's perturbative term for the core's polarisation at O and Pd, which VASP finds with a GGA's potential in every method. It leaves out the frozen core's polarisation at Zn. No quadrupole coupling is given for Pd, as the field gradient there depends too much on the PAW file or on spin–orbit coupling. The calculation is scalar-relativistic, with no spin–orbit coupling, and so has no g shift and no orbital term. It has no vibrations either. Nuclear spins, moments and abundances are from EasySpin's table, after Stone (IAEA INDC(NDS)-0658 and 0650). For Zn the quadrupole moment is from Stone's later table (INDC(NDS)-0833).", "lab_check": "For transition-metal guests' own nuclei, the method missed its check against 28 measured couplings: HSE06's median error in a coupling's size was 39%, with 8 within 30%. DD-PBE0's was 39%, r²SCAN's 51% and PBEsol's 48%. Even the 16 d³ and d⁵ ions of V to Fe, which have little orbital moment, were all too small in size in HSE06, by 30 to 57%. The 5 d⁷ and d⁸ ions of Co, Ni and Cu, whose orbital term is left out, were all too large, by 15 to 216%. For nuclei other than transition-metal guests' own, the method passed its check against 73 measured couplings of 45 centres: HSE06's median error in a coupling's size was 7%, with 65 within 30%. DD-PBE0's was 7%, r²SCAN's 10% and PBEsol's 19%. HSE06's median error in 16 measured quadrupole couplings' sizes was 8%, and 58 of 71 centres had the point group of their source's model. Signs weren't checked, and many of the measured values were read from abstracts or from others' tables. Another 8 measured centres have no finished calculation.", "known_error": "In tests in HSE06 on a few centres, the largest coupling of the atom with the most spin changed by up to 7% in a cell twice as large (5 centres, in SiC, AlN, Si₃N₄ and HfO₂), by up to 3% with a higher cutoff and finer grids (9 centres), and by under 1% when relaxed further (10). In the first two of those tests, weaker couplings changed by up to 11% and 6%. All of those were at the Γ point. For five more centres in smaller cells of InGaZnO₄, In₂O₃ and ZnO, three of them at a mean-value point, the higher cutoff and finer grids changed none by over 4%. In narrower gaps the spin reaches further, and the errors are larger: for Se⁺ in Si, in PBEsol, 512 sites on a mesh changed the nearest Si's coupling by about 20%, and a weaker one by over a factor of two. Each PAW file was tested on a few small radicals or free ions, against all-electron X2C in PySCF in the same functional, with the coupling's operator by our own code. Each isotope below has VASP's error in a for the worst test with s-like spin, and for the worst with pure p or d spin, whose a comes from polarisation alone, where there was such a test. Those errors are percentages of the all-electron HSE06 value, and a positive one lies on the side away from zero. With p or d spin, much of r²SCAN's and PBEsol's difference from HSE06 in a is this error in the core's treatment, so b and the atoms' spins compare the functionals more fairly. The field gradients weren't tested in that way. Quadrupole couplings of B, Zn, Ga, Ge and In may be somewhat off. Searching 47 defects again, with three times the random moves, found a state that was over 0.1 eV lower at 5 of their 154 stable charges (3%), all in oxides.", "definitions": "Couplings are for H = S·A·I, with the state's whole spin S, and include the sign of the isotope's magnetic moment. The isotropic part a is the contact term. The axial part b is half of the dipolar principal value of largest size, so an axial tensor has a + 2b along its axis and a − b across it. At g = 2, 28.0 MHz splits a line by 1 mT. Vzz is the electric field gradient's principal value of largest size, and η is |Vxx − Vyy|/|Vzz|. In the methods other than HSE06, b and Vzz are from the principal values whose axes lie nearest to HSE06's. An atom's spin is the net spin, in electrons, of all the space that is nearer to it than to any other atom, so a vacancy's is shared among its neighbours. The parts by angular momentum are those within its PAW sphere, which misses much of a diffuse orbital and can take in some of a neighbour's. Places are in Å from the defect's middle. They and the axes are in the Cartesian frame of the primitive cell below. A small v is a vacancy.", "notes": ["Spin lies in the d shell of Pd. Except in high-spin d⁵ and octahedral d³, the missing orbital term can change its couplings by up to a factor of three, or even their sign."], "structure_in_HSE06": {"in_words": "One Pd lies 0.58 Å from a 4-fold site of Zn, with 4 O at 2.10 to 2.61 Å.", "atoms_as_element_x_y_z_spin": ["Pd 0.00 0.00 0.00 0.77", "O -0.58 1.96 -0.50 0.05", "O 1.41 -1.48 -0.51 0.05", "O -0.45 -0.26 2.25 0.07", "O -2.22 -1.29 -0.49 0.00"]}, "spin_on_all_atoms_by_element": {"HSE06": {"O": 0.2, "Pd": 0.77, "Zn": 0.03}, "DD-PBE0": {"O": 0.21, "Pd": 0.76, "Zn": 0.03}, "r²SCAN": {"O": 0.26, "Pd": 0.71, "Zn": 0.03}, "PBEsol": {"O": 0.32, "Pd": 0.61, "Zn": 0.06}, "PBEsol on the mesh": {"O": 0.32, "Pd": 0.61, "Zn": 0.07}}, "isotopes": {"¹⁰⁵Pd": {"I": "5/2", "γ/2π_MHz/T": -1.959, "Q_barn": 0.66, "natural_abundance_percent": 22.33, "tests_on_radicals": {"with pure d spin": {"all_electron_a_in_HSE06_MHz": 134, "VASP's_error_percent": {"HSE06": 2, "r²SCAN": 11, "PBEsol": 0}}}}, "¹⁷O": {"I": "5/2", "γ/2π_MHz/T": -5.774, "Q_barn": -0.0256, "natural_abundance_percent": 0.038, "tests_on_radicals": {"with s-like spin": {"all_electron_a_in_HSE06_MHz": -275, "VASP's_error_percent": {"HSE06": 3, "r²SCAN": 15, "PBEsol": 6}}, "with pure p spin": {"all_electron_a_in_HSE06_MHz": -58.8, "VASP's_error_percent": {"HSE06": 5, "r²SCAN": 69, "PBEsol": 19}}, "VASP's_error_in_b_in_HSE06_percent": 2}}, "⁶⁷Zn": {"I": "5/2", "γ/2π_MHz/T": 2.669, "Q_barn": 0.122, "natural_abundance_percent": 4.1, "tests_on_radicals": {"with s-like spin": {"all_electron_a_in_HSE06_MHz": 577, "VASP's_error_percent": {"HSE06": -2, "r²SCAN": -1, "PBEsol": 0}}, "VASP's_error_in_b_in_HSE06_percent": 3}}}, "about_the_shells": "No symmetry was imposed on the runs. The approximate point group has those of the crystal's operations that keep the nearby atoms within 0.07 Å (0.2 Å in a flexible network, if its bonds match), and the main spins and their couplings within 15%, in HSE06 or on a mesh if one was run. Spins and tensors are averaged over it, since the supercell and its k-point often have less symmetry than the defect. Where they split like nuclei by more than that, the group found is too low. A shell is the nuclei of one element that lie about as far from the defect's middle and whose principal values match within about 5% of the largest, by symmetry or by chance. Its values are their mean, and its place, neighbours and axis are those of one of them. Only the defect's own atoms, those with the most spin and the most strongly coupled are given, and none that lies nearly as close to the defect's image in the next cell. The values are for one frozen structure, whose spin can be gathered on fewer atoms than ESR finds. A real centre that hops or tunnels between like distortions shows their average, and one on another of the host's sites may differ.", "approximate_point_group": "Cs", "shells": [{"nucleus": "¹⁰⁵Pd", "count": 1, "role": "the defect's own and the one with the most spin in HSE06", "place_Å": "0.00 0.00 0.00", "neighbours": "3 O at 2.10 to 2.31 Å", "spin_on_each_atom": {"HSE06": 0.767, "DD-PBE0": 0.76, "r²SCAN": 0.711, "PBEsol": 0.612, "PBEsol on the mesh": 0.612}, "spin_in_its_sphere_in_HSE06": {"s": 0.011, "p": 0.005, "d": 0.678}, "isotropic_a_MHz": {"HSE06": -29.4, "DD-PBE0": -31.0, "PBEsol": -81.2, "PBEsol on the mesh": -75.9}, "core's_part_of_a_in_HSE06_MHz": 22.3, "axial_b_MHz": {"HSE06": 37.9, "DD-PBE0": 37.5, "r²SCAN": 33.7, "PBEsol": 30.9, "PBEsol on the mesh": 30.5}, "principal_values_in_HSE06_MHz": [-98.2, 46.3, -36.4]}, {"nucleus": "¹⁷O", "count": 1, "place_Å": "-0.45 -0.26 2.25", "from_the_nearest_atom_with_the_most_spin_Å": 2.31, "neighbours": "3 Zn at 1.93 Å and 1 Pd at 2.31 Å", "spin_on_each_atom": {"HSE06": 0.066, "DD-PBE0": 0.067, "r²SCAN": 0.085, "PBEsol": 0.096, "PBEsol on the mesh": 0.099}, "spin_in_its_sphere_in_HSE06": {"s": 0.006, "p": 0.056}, "isotropic_a_MHz": {"HSE06": -49.8, "DD-PBE0": -49.7, "r²SCAN": -58.5, "PBEsol": -52.7, "PBEsol on the mesh": -53.7}, "core's_part_of_a_in_HSE06_MHz": 8.81, "axial_b_MHz": {"HSE06": -11.4, "DD-PBE0": -11.5, "r²SCAN": -14.0, "PBEsol": -14.8, "PBEsol on the mesh": -15.2}, "principal_values_in_HSE06_MHz": [-72.5, -38.5, -38.3], "axis_of_b_in_HSE06": "-0.20 -0.12 0.97", "quadrupole_coupling_eQVzz/h_MHz": {"HSE06": 1.48, "DD-PBE0": 1.47, "r²SCAN": 1.27, "PBEsol": 1.21, "PBEsol on the mesh": 1.27}, "η_in_HSE06": 0.3}, {"nucleus": "¹⁷O", "count": 1, "place_Å": "-0.46 -0.26 -3.05", "from_the_nearest_atom_with_the_most_spin_Å": 3.09, "neighbours": "4 Zn at 1.98 to 1.99 Å", "spin_on_each_atom": {"HSE06": 0.023, "DD-PBE0": 0.023, "r²SCAN": 0.026, "PBEsol": 0.029, "PBEsol on the mesh": 0.029}, "spin_in_its_sphere_in_HSE06": {"s": 0.003, "p": 0.015}, "isotropic_a_MHz": {"HSE06": -21.7, "DD-PBE0": -22.2, "r²SCAN": -26.0, "PBEsol": -29.9, "PBEsol on the mesh": -29.1}, "core's_part_of_a_in_HSE06_MHz": 2.25, "axial_b_MHz": {"HSE06": -3.2, "DD-PBE0": -3.25, "r²SCAN": -3.65, "PBEsol": -3.77, "PBEsol on the mesh": -3.64}, "principal_values_in_HSE06_MHz": [-28.1, -18.6, -18.5], "axis_of_b_in_HSE06": "0.37 0.22 0.90", "quadrupole_coupling_eQVzz/h_MHz": {"HSE06": 0.53, "DD-PBE0": 0.53, "r²SCAN": 0.55, "PBEsol": 0.57, "PBEsol on the mesh": 0.54}, "η_in_HSE06": 0.04}, {"nucleus": "¹⁷O", "count": 2, "place_Å": "1.41 -1.48 -0.51", "from_the_nearest_atom_with_the_most_spin_Å": 2.11, "neighbours": "3 Zn at 1.90 to 1.95 Å and 1 Pd at 2.11 Å", "spin_on_each_atom": {"HSE06": 0.047, "DD-PBE0": 0.049, "r²SCAN": 0.058, "PBEsol": 0.068, "PBEsol on the mesh": 0.067}, "spin_in_its_sphere_in_HSE06": {"s": 0.001, "p": 0.035}, "isotropic_a_MHz": {"HSE06": -9.4, "DD-PBE0": -8.96, "r²SCAN": -12.2, "PBEsol": -4.75, "PBEsol on the mesh": -4.71}, "core's_part_of_a_in_HSE06_MHz": 6.14, "axial_b_MHz": {"HSE06": -9.17, "DD-PBE0": -9.3, "r²SCAN": -10.4, "PBEsol": -10.9, "PBEsol on the mesh": -10.6}, "principal_values_in_HSE06_MHz": [-27.8, -0.96, 0.5], "axis_of_b_in_HSE06": "-0.70 0.09 0.71", "quadrupole_coupling_eQVzz/h_MHz": {"HSE06": 1.21, "DD-PBE0": 1.19, "r²SCAN": 1.07, "PBEsol": 1.08, "PBEsol on the mesh": 1.14}, "η_in_HSE06": 0.45}, {"nucleus": "¹⁷O", "count": 1, "place_Å": "2.78 1.61 -0.45", "from_the_nearest_atom_with_the_most_spin_Å": 3.25, "neighbours": "4 Zn at 1.96 to 1.99 Å", "spin_on_each_atom": {"HSE06": 0.008, "DD-PBE0": 0.008, "r²SCAN": 0.007, "PBEsol": 0.01, "PBEsol on the mesh": 0.01}, "spin_in_its_sphere_in_HSE06": {"s": 0.001, "p": 0.005}, "isotropic_a_MHz": {"PBEsol": -8.79, "PBEsol on the mesh": -6.31}, "core's_part_of_a_in_HSE06_MHz": 0.74, "axial_b_MHz": {"HSE06": -1.25, "DD-PBE0": -1.27, "r²SCAN": -1.15, "PBEsol": -1.3, "PBEsol on the mesh": -1.41}, "principal_values_in_HSE06_MHz": [-7.82, -4.15, -4.0], "axis_of_b_in_HSE06": "0.86 0.50 -0.07", "quadrupole_coupling_eQVzz/h_MHz": {"HSE06": 0.28, "DD-PBE0": 0.28, "r²SCAN": 0.35, "PBEsol": 0.33, "PBEsol on the mesh": 0.27}, "η_in_HSE06": 0.16}, {"nucleus": "⁶⁷Zn", "count": 2, "place_Å": "1.15 -1.24 -2.43", "from_the_nearest_atom_with_the_most_spin_Å": 2.96, "neighbours": "4 O at 1.95 to 1.98 Å", "spin_on_each_atom": {"HSE06": 0.009, "DD-PBE0": 0.009, "r²SCAN": 0.01, "PBEsol": 0.014, "PBEsol on the mesh": 0.014}, "spin_in_its_sphere_in_HSE06": {"s": -0.001, "d": 0.004}, "isotropic_a_MHz": {"HSE06": -6.07, "DD-PBE0": -6.03, "r²SCAN": -6.95, "PBEsol": -4.25, "PBEsol on the mesh": -4.21}, "axial_b_MHz": {"HSE06": -0.59, "DD-PBE0": -0.61, "r²SCAN": -0.77, "PBEsol": -0.92, "PBEsol on the mesh": -0.93}, "principal_values_in_HSE06_MHz": [-7.25, -5.71, -5.25], "axis_of_b_in_HSE06": "0.69 0.67 -0.27", "quadrupole_coupling_eQVzz/h_MHz": {"HSE06": -5.79, "DD-PBE0": -5.76, "r²SCAN": -5.29, "PBEsol": -4.84, "PBEsol on the mesh": -4.77}, "η_in_HSE06": 0.8}, {"nucleus": "¹⁷O", "count": 1, "place_Å": "-2.22 -1.29 -0.49", "from_the_nearest_atom_with_the_most_spin_Å": 2.61, "neighbours": "3 Zn at 1.90 to 1.91 Å", "spin_on_each_atom": {"HSE06": 0.004, "DD-PBE0": 0.005, "r²SCAN": 0.005, "PBEsol": 0.011, "PBEsol on the mesh": 0.01}, "spin_in_its_sphere_in_HSE06": {"p": 0.005}, "isotropic_a_MHz": {"HSE06": -2.45, "DD-PBE0": -2.56, "r²SCAN": -0.56, "PBEsol": -3.96, "PBEsol on the mesh": -3.69}, "core's_part_of_a_in_HSE06_MHz": 0.79, "axial_b_MHz": {"HSE06": -1.46, "DD-PBE0": -1.5, "r²SCAN": -1.6, "PBEsol": -2.21, "PBEsol on the mesh": -1.99}, "principal_values_in_HSE06_MHz": [-5.37, -1.03, -0.96], "axis_of_b_in_HSE06": "0.87 0.50 0.02", "quadrupole_coupling_eQVzz/h_MHz": {"HSE06": 3.07, "DD-PBE0": 3.07, "r²SCAN": 2.94, "PBEsol": 2.75, "PBEsol on the mesh": 2.72}, "η_in_HSE06": 0.04}, {"nucleus": "⁶⁷Zn", "count": 1, "place_Å": "-0.48 -0.27 -5.02", "from_the_nearest_atom_with_the_most_spin_Å": 5.05, "neighbours": "4 O at 1.97 to 1.98 Å", "spin_on_each_atom": {"HSE06": 0.002, "DD-PBE0": 0.002, "r²SCAN": 0.003, "PBEsol": 0.004, "PBEsol on the mesh": 0.004}, "spin_in_its_sphere_in_HSE06": {"s": 0.001, "p": 0.001}, "isotropic_a_MHz": {"HSE06": 3.03, "DD-PBE0": 3.16, "r²SCAN": 4.16, "PBEsol": 6.21, "PBEsol on the mesh": 5.89}, "axial_b_MHz": {"HSE06": 0.27, "DD-PBE0": 0.28, "r²SCAN": 0.34, "PBEsol": 0.41, "PBEsol on the mesh": 0.41}, "principal_values_in_HSE06_MHz": [3.57, 2.79, 2.74], "axis_of_b_in_HSE06": "-0.06 -0.03 1.00", "quadrupole_coupling_eQVzz/h_MHz": {"HSE06": 1.03, "DD-PBE0": 1.03, "r²SCAN": 1.09, "PBEsol": 1.13, "PBEsol on the mesh": 1.21}, "η_in_HSE06": 0.23}], "agreement_between_methods": {"about": "Each is against HSE06. The overlap is 1 − Σ|s − s′|/Σ(|s| + |s′|) over all atoms, and is 1 where their spins are the same. The counts and the mean are over the shells above that have a principal value of 5 MHz or more in HSE06, and the mean is of the changes' sizes, in the principal value whose axis lies nearest to that of HSE06's largest. DD-PBE0 has nearly HSE06's share of exact exchange in this host, so their agreement is little test.", "DD-PBE0": {"overlap_of_the_atoms'_spins": 0.99, "shells_with_the_same_sign_of_a": "7 of 7", "same_strongest_shell": true, "mean_change_in_the_largest_principal_value_percent": 1}, "r²SCAN": {"overlap_of_the_atoms'_spins": 0.94, "shells_with_the_same_sign_of_a": "7 of 7", "same_strongest_shell": false, "mean_change_in_the_largest_principal_value_percent": 22}, "PBEsol": {"overlap_of_the_atoms'_spins": 0.85, "shells_with_the_same_sign_of_a": "7 of 7", "same_strongest_shell": true, "mean_change_in_the_largest_principal_value_percent": 29}}, "host_crystal": {"space_group": "P6_3mc", "primitive_cell_Å": ["3.2354 0.0000 0.0000", "-1.6177 2.8020 0.0000", "0.0000 0.0000 5.2115"], "supercell_matrix": [[2, 4, -1], [1, -3, -1], [-4, -3, -1]], "nearest_image_Å": 12.4}, "run_times": ["a rough start in PBEsol or PBEsol+U, an HSE06 relaxation, and the couplings in HSE06 and then in the three other methods, and in PBEsol on a mesh, in VASP (140 atoms): 17,661 s on 32 vCPUs (AMD EPYC)."]}